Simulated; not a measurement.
{"formula": "Sn3BrCl5", "space_group": "C2/m", "property": "orbital make-up of the electronic states", "method": {"name": "r²SCAN+rVV10, with Löwdin's projections of the states", "program": "our DFT code", "known_error": "In our tests on 61 crystals, our DFT code and VASP agreed within 0.05 eV on a centre and 1 point on a share nine times in ten, but another choice of orbitals often changes a share by 10 to 60% of itself, and typically moves a centre by 0.1 eV, or by 0.3 for an early metal's d and 0.7 for a metal's p."}, "notes": ["Our DFT code projects the states on free atoms' orbitals, made orthogonal by Löwdin's method, and our own script averages over energy, so counts and shares are approximate.", "A shell's centre is the mean energy of the middle 80% of its filled states, over all its element's atoms, and its marks are the means around their 10% and 90% points. Its count includes its share of the bonds, so a formally empty shell has one too.", "Energies are from the valence-band top, and states are counted down to −17 eV. A shell may have gaps between its marks, so its centre is a mean and needn't be a level. Weight in a distant band can pull a mark far out, and the centre too.", "The shares of the highest filled and the lowest empty state are means over any states that are degenerate with them. Those within 0.3 eV can differ, since a flatter band nearby can outweigh that state.", "The rest of the states lies in shells that aren't named, such as most elements' outer s, or in no orbital, as between the atoms.", "These states are calculated without spin–orbit coupling, which would split Br 4p and Sn 5p.", "The remaining notes are on the crystal's structure and ground state.", "The gap of a halide in r²SCAN+rVV10 is typically 25 to 35% too narrow, by our tests.", "With spin–orbit coupling a gap in r²SCAN+rVV10 is usually too narrow, so it needn't be nearer the real one than the gap without."], "values": {"filled_shells": {"Sn 5s": {"electrons_per_atom": 1.9, "centre_eV": -4.99, "lower_mark_eV": -8.1, "upper_mark_eV": -0.6}, "Sn 5p": {"electrons_per_atom": 1.3, "centre_eV": null, "lower_mark_eV": null, "upper_mark_eV": -1.9}, "Br 4p": {"electrons_per_atom": 5.4, "centre_eV": -2.49, "lower_mark_eV": -4.5, "upper_mark_eV": -1.1}, "Cl 3p": {"electrons_per_atom": 5.4, "centre_eV": -2.98, "lower_mark_eV": -5.0, "upper_mark_eV": -1.5}}, "shares_within_0.3_eV_of_the_valence_band_top_percent": {"Cl 3p": 39, "Sn 5s": 35, "Br 4p": 20, "Sn 5p": 5, "the rest": 2}, "shares_within_0.3_eV_of_the_conduction_band_bottom_percent": {"Sn 5p": 81, "Cl 3p": 4, "Br 4p": 1, "Sn 5s": 1, "the rest": 13}, "shares_of_the_highest_filled_state_percent": {"Cl 3p": 40, "Sn 5s": 36, "Br 4p": 18, "Sn 5p": 4, "the rest": 2}, "shares_of_the_lowest_empty_state_percent": {"Sn 5p": 87, "Cl 3p": 1, "the rest": 12}}, "structure": {"cell": {"a": 12.233, "b": 9.223, "c": 10.762, "beta": 110.27}, "sites": [["Sn", "2a", 0, 0, 0], ["Sn", "2c", 0, 0, 0.5], ["Sn", "4i", 0.3321, 0, 0.8251], ["Sn", "4i", 0.357, 0, 0.316], ["Br", "4i", 0.1143, 0, 0.2944], ["Cl", "4g", 0, 0.3037, 0], ["Cl", "4i", 0.2284, 0, -0.0046], ["Cl", "4i", 0.3894, 0, 0.5637], ["Cl", "8j", 0.1581, 0.1961, 0.6758]], "relaxed_in": "r²SCAN+rVV10", "starting_structure": "a calculated one from the Alexandria database"}, "ground_state": {"method": "r²SCAN+rVV10", "program": "our DFT code", "energy_above_hull_meV_per_atom": 75, "magnetic_order": "none"}, "notes_on_the_results": {"notes": ["Part of Sn 5p lies far down, among the s bands, which pull its lower mark down to −15.3 eV, and can pull its centre too, which comes out at −5.21 eV, so neither is given as a value."]}, "run_times": {"this_property": ["Our DFT code, r²SCAN+rVV10 single point with density of states (18 atoms, 48 k-points, 384-point k-mesh for the density of states): 28 s on 16 vCPUs (AMD EPYC)."]}}